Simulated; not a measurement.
{"formula": "V2O3", "space_group": "P1", "property": "magnetic ground state among collinear orders", "method": {"name": "r²SCAN+U (U = 1 eV on V)", "program": "dft", "known_error": "On oxides and halides with a U in our tests, it told rightly whether a magnet has a net moment or is an antiferromagnet in 158 of 184, missed measured ordered moments by 0.3 μB on average, and gave an order to 10 of 11 that really have none. Its competing phases and elements may have used any of our builds. Put on one zero, their energies agreed within 0.13 meV per atom in nine of ten, but about one magnetic run in fifty ended in another state."}, "notes": ["The moments are spins alone, and a site's is that within a sphere whose radius is about 0.4 of its atom's shortest bond.", "A label such as V2 counts that element's sites, in the structure's order.", "In our tests on oxides, the gap in r²SCAN with a U missed measured ones by 0.5 eV on average, and was about as often too wide as too narrow.", "With a U, an order of the d orbitals can distort a crystal far more than it really does."], "caution": "Some of these results are doubtful; see the notes after them.", "values": {"magnetic_order": "antiferromagnetic", "kind_of_order_is_decided_in_this_method": false, "net_moment_μB_per_formula_unit": 0.0, "site_moments_μB": {"V2": [1.42, -1.42], "V1": [1.45, -1.45], "V4": [1.43, -1.43], "V3": [1.48, -1.48], "O2": [0.03, -0.03]}, "list_of_orders": [{"order": "spins opposed in none of the V1–V4 pairs at 2.81 Å, half of the V1–V3 pairs at 2.95 Å, all of the V1–V2 pairs at 3.05 Å, all at 3.80 Å, none of the V2–V3 pairs at 4.05 Å, all of the V1–V4 pairs at 4.14 Å and none of the V1–V2 pairs at 4.30 Å", "energy_meV_per_magnetic_atom": -11.8}, {"order": "the ground state's order (spins opposed in none of the V1–V4 pairs at 2.81 Å, half of the V1–V3 pairs at 2.95 Å, all of the V1–V2 pairs at 3.05 Å, all at 3.80 Å, all of the V2–V3 pairs at 4.05 Å, all of the V1–V4 pairs at 4.14 Å and none of the V1–V2 pairs at 4.30 Å)", "energy_meV_per_magnetic_atom": -11.3}, {"order": "spins opposed in all of the V1–V4 pairs at 2.81 Å, all of the V1–V3 pairs at 2.95 Å, all of the V1–V2 pairs at 3.05 Å, all at 3.80 Å, none of the V2–V3 pairs at 4.05 Å, all of the V1–V4 pairs at 4.14 Å and all of the V1–V2 pairs at 4.30 Å", "energy_meV_per_magnetic_atom": -11.3}, {"order": "parallel spins", "energy_meV_per_magnetic_atom": 0}]}, "structure": {"cell": {"a": 2.984, "b": 5.089, "c": 7.014, "alpha": 94.64, "beta": 102.21, "gamma": 90.37}, "sites": [["V", "1a", 0, 0, 0], ["V", "1a", 0.153, 0.4278, 0.324], ["V", "1a", 0.4472, 0.4882, 0.914], ["V", "1a", 0.7965, 0.9592, 0.5875], ["O", "1a", 0.0299, 0.6508, 0.0884], ["O", "1a", 0.2155, 0.1115, 0.4521], ["O", "1a", 0.4048, 0.8348, 0.8028], ["O", "1a", 0.5562, 0.2244, 0.1262], ["O", "1a", 0.7125, 0.6168, 0.4533], ["O", "1a", 0.8945, 0.2654, 0.8008]], "relaxed_in": "r²SCAN+U (U = 1 eV on V)", "starting_structure": "a calculated one from the Open Quantum Materials Database"}, "ground_state": {"method": "r²SCAN+U", "program": "dft", "energy_above_hull_meV_per_atom": 60}, "notes_on_the_results": {"notes": ["By their coarse meshes of k-points, the list's energies can be several meV off.", "The crystal's structure is within 0.1 Å of space group Cm.", "The crystal's relaxation began in space group Cm with 10 atoms in the primitive cell, and didn't keep that symmetry.", "The crystal lies 60 meV per atom above another structure of this formula, a measured one (COD 1532125) in space group C2/c.", "The magnetic order is undecided, since the lowest states are too close to rank with confidence. One of them has a net moment of 2.0 μB per formula unit, and the values are for another. Spins are parallel out to 2.82 Å, and opposed in all of the V1–V3 pairs at 2.98 Å and in all of the V1–V2 pairs at 2.98 Å. The spins form (101) layers 1.1 to 1.5 Å apart, two up and two down. The pairs that O bridges at over 140° are V–O–V at 3.81 Å (147°) and 4.10 Å (140°), all opposed; and V–O–V at 4.19 Å (167°) and 4.24 Å (167°), all parallel.", "This is the lowest state found from 38 collinear starts. The list's distances and energies, per V, are from rougher runs with fewer k-points, on the structure relaxed from parallel spins. With the two compared states relaxed and with the full k-points, this state lies 26 meV per V below parallel spins. The order that is lowest in the list ends 0.1 meV per V above this one. In rougher runs, whose k-points may differ, another magnetic order lies level with the one that is given, and has a gap in r²SCAN+U that is about 0.4 eV narrower. The list leaves out further states, from −10.7 up.", "This order ends lower than in the list, after a relaxation that strains the crystal by up to 1.6% and shifts atoms by up to 0.06 Å.", "The electrons with a U may settle in several states, and this is the lowest that a search found in this cell. The orbitals with a U have less symmetry than the starting structure, and the atoms were free to follow."]}}